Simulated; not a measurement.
{"formula": "CeYS2F2", "space_group": "P4mm", "property": "band gap", "method": {"name": "HSE06, without phonons or spin–orbit coupling", "program": "dft", "known_error": "We have no test on such magnets, and in our tests on 44 magnetic insulators of 3d metals HSE06 missed the measured gap by 0.7 eV on average."}, "notes": ["The remaining notes are on the crystal's structure and ground state.", "r²SCAN leaves the 4f electron of trivalent Ce at the Fermi level, which can make an insulator a metal. A partly filled 4f shell has several states in r²SCAN, and a calculation can end in one that is up to 0.1 eV per atom above the lowest.", "Without a U, r²SCAN can turn an insulating oxide or halide with moments into a metal.", "r²SCAN can give a metal moments that are too large, or that the real one lacks, and can choose the wrong order."], "caution": "The crystal's structure or ground state is in some doubt; see the notes after the results.", "structure": {"cell": {"a": 3.883, "c": 6.912}, "sites": [["Ce", "1a", 0, 0, 0], ["Y", "1b", 0.5, 0.5, 0.458], ["S", "1a", 0, 0, 0.5755], ["S", "1b", 0.5, 0.5, 0.8694], ["F", "2c", 0.5, 0, 0.2369]], "relaxed_in": "r²SCAN", "starting_structure": "a calculated one from the Open Quantum Materials Database"}, "values": {"band_gap_eV": 1.81, "gap_type": "direct", "valence_top_at": "Γ", "conduction_bottom_at": "Γ", "least_direct_gap_eV": 1.81}, "ground_state": {"method": "r²SCAN", "program": "dft", "energy_above_hull_meV_per_atom": 20, "band_gap_eV": 0.0, "magnetic_order": "ferromagnetic", "kind_of_order_is_decided_in_this_method": false}, "notes_on_the_results": {"notes": ["Both edges belong to the majority spin.", "The structure was relaxed as a metal's, since r²SCAN leaves it no gap.", "The remaining notes are on the crystal's structure and ground state.", "The magnetic order is undecided, since the lowest states are too close to rank with confidence."]}, "run_times": {"this_property": ["HSE06 single point (6 atoms, 144 k-points, spin-polarised): 2.2 min on 16 vCPUs (Intel Xeon)."]}}